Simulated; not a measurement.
{"formula": "TbPtSb", "space_group": "F-43m", "property": "point defect", "of": {"defect": "Se on Sb's site"}, "method": {"name": "HSE06 supercell at one k-point, with the atoms held where r²SCAN left them after a search in PBEsol, and corrected for its size", "program": "VASP 6.6.1, with our DFT code for the band gap and the permittivities, and pydefect 0.10.1 for the correction"}, "notes": ["Charges from +1 to −1 were calculated, in a supercell of 48 atoms whose images lie 11.4 Å apart. There, at one mean-value k-point, away from Γ, VASP relaxed eleven defect structures with PBEsol, and then, with r²SCAN, the best at each charge that the defect held. A relaxation stops, often at its first step in the second functional, once it is predicted to gain under 4 meV more in the first or 8 meV in the second, and that gain is counted. One that runs out of steps may have up to 50 meV left. The size correction (after Kumagai and Oba) uses a static permittivity of 19.3. Across a direct gap of only 0.47 eV that permittivity may be too large, and so the correction too small.", "Only the nearest neighbours are listed, so longer bonds may be left out.", "A shallow level's depth isn't the hybrid's own, since the model takes its mass and permittivity from the study in r²SCAN.", "The remaining notes are on the crystal's structure and ground state.", "Tb is calculated as trivalent, with its 4f electrons held in the core, so their moment and levels are left out. Its PAW file is pslibrary's, regenerated with an added f projector that was set by agreement with VASP.", "The ground state's band edges weren't searched for again with spin–orbit coupling, so its gap with that may be too wide. The ground state's two gaps alone don't show whether spin–orbit coupling has inverted the bands.", "With spin–orbit coupling a gap in r²SCAN is usually too narrow, unless the bands are inverted, so it needn't be nearer the real one than the gap without.", "The ground state's values with spin–orbit coupling are our DFT code's without it, plus the changes that VASP finds in r²SCAN, since our DFT code can't add it with our PAW files that hold 4f electrons in the core."], "caution": "Some of these results are doubtful; see the notes after them.", "values": {"host_band_gap_eV": 0.81, "stable_charges": [1, 0], "further_charges_may_be_stable": true, "transition_levels": [{"charges": "+1/0", "above_valence_band_eV": 0.81, "below_conduction_band_eV": 0.0, "kind": "shallow donor"}]}, "structure": {"cell": {"a": 6.59}, "sites": [["Tb", "4a", 0, 0, 0], ["Pt", "4c", 0.25, 0.25, 0.25], ["Sb", "4b", 0.5, 0.5, 0.5]], "relaxed_in": "r²SCAN", "starting_structure": "a calculated one from the Materials Project"}, "ground_state": {"method": "r²SCAN", "program": "our DFT code", "energy_above_hull_meV_per_atom": 0, "magnetic_order_without_4f_moments": "none"}, "notes_on_the_results": {"notes": ["VASP then ran HSE06 on three of the defect's structures and on the perfect cell, with the atoms held. Those are the states that were stable in r²SCAN or might become so, and the hybrid hasn't tested any other charge. The valence-band top is the perfect cell's highest level, moved by r²SCAN's step from its k-point to the true top, and the gap of 0.8 eV is HSE06's by our DFT code. These values leave out spin–orbit coupling, which narrows the ground state's gap by 0.24 eV. The 4f electrons of Tb are held in the core, so any band edge, level or trapping that they would bring is left out.", "As the Fermi level rises through the gap, the defect's charge goes from +1 to 0. (+1/0) is shallow: no deeper state of its electron was found, and a hydrogen-like model with a calculated band mass of 0.097 free-electron masses binds it by under 0.01 eV. No negative state was found to be stable in the gap (though the crossing (+1/−1) lies only 0.01 eV inside the conduction band).", "Counting from the valence-band top, the study from r²SCAN's energies, in the same gap, has (+1/0) shallow, under 0.01 eV from the conduction-band bottom by a hydrogen-like model.", "At a charge of +1, it has 4 Pt at 2.99 Å and 6 Tb at 3.25 Å, where Sb had 4 Pt at 2.85 Å and 6 Tb at 3.29 Å.", "In HSE06 some of the charge is in a band at a charge of 0, so that state is left out.", "This method can miss carriers that trap themselves on low-spin Co in its oxides, so it may miss one on Pt here, and a shallow level may in truth be deep. At a charge of −1 the extra electrons spread widely from each of the search's usual starting structures that settled in PBEsol, whose conduction band lies too low. So four distorted starting structures were relaxed again at a k-point where that band lies 0.45 eV higher. The lowest structure that kept those electrons localised gave no such state back at the usual k-point, with its atoms held. A DX centre isn't ruled out.", "These further numbers aren't settled. A state at a charge of 0 isn't counted, since some of the charge is in a band. If it is counted, then by HSE06's own states, at +1, 0 and −1, (+1/0) lies 0.07 eV below the conduction-band bottom. The energy of so spread an electron depends on the cell. At its one k-point, the perfect crystal's lowest empty level lies 0.19 eV above the conduction-band bottom, and the electron gains up to 0.11 eV by exchange with itself.", "The remaining notes are on the crystal's structure and ground state.", "Without spin–orbit coupling, a narrow gap in r²SCAN of a compound of Sb, Te, Hg or Tl can be too wide as well as too narrow."], "on_the_method": {"known_error": "Twenty donors' levels were 0.13 eV from measured ones on average, but the eight deeper than 0.1 eV were 0.3 off and the worst 1.2."}}, "run_times": {"this_property": ["Our DFT code, r²SCAN single point (3 atoms, 5×5×5 k-mesh): 4 s on 4 vCPUs (Intel Xeon).", "Our DFT code, HSE06 single point (3 atoms, 6×6×6 k-mesh): 20 s on 16 vCPUs (Intel Xeon).", "Our DFT code, r²SCAN single point with band energies (3 atoms, 7×7×7 k-mesh, bands at 4 k-points): 6 s on 4 vCPUs (Intel Xeon).", "Our DFT code, r²SCAN DFPT Γ-point phonons, permittivity and Born charges with their ground state (3 atoms, 8×8×8 k-mesh, 10×10×10 non-uniform k-mesh for the field's response in a reduced basis): 2.0 min on 4 vCPUs (AMD EPYC).", "pydefect, finite-size charge corrections, 13 runs: 2 s each on 4 vCPUs (AMD EPYC), summing to 26 s.", "Its runs, timed or not, include those on the perfect crystal, and the semilocal search for the defect's structures."]}}